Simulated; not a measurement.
{"formula": "Sc3CuIn2", "space_group": "P4/mmm", "property": "magnetic moments under pressure", "method": {"name": "r²SCAN, from cells of slightly less and more volume with the shape and atoms relaxed, at 0 K", "program": "dft", "known_error": "In our tests of r²SCAN on three strongly magnetic metals, the net moment's fall with pressure was within 12% of the measured one in two of them, but three times too small in YFe₂, and in 29 crystals whose d ln m/d ln V was 1 or more, another meta-GGA found no magnetic order in half, and typically differed by a factor of two in the rest."}, "notes": ["The remaining notes are on the crystal's structure and ground state.", "r²SCAN can give a metal moments that are too large, or that the real one lacks, and can choose the wrong order."], "values": {"log_moment_slope_with_log_volume": 0.59, "hydrostatic_bulk_modulus_GPa": 78.8}, "structure": {"cell": {"a": 3.292, "c": 11.38}, "sites": [["Sc", "1a", 0, 0, 0], ["Sc", "2g", 0, 0, 0.363], ["Cu", "1d", 0.5, 0.5, 0.5], ["In", "2h", 0.5, 0.5, 0.1822]], "relaxed_in": "r²SCAN", "starting_structure": "a calculated one from the Alexandria database"}, "ground_state": {"method": "r²SCAN", "program": "dft", "energy_above_hull_meV_per_atom": 22, "magnetic_order": "antiferromagnetic"}, "notes_on_the_results": {"notes": ["With 2% less and more volume (steps of 0.02 in ln V), and the shape and atoms relaxed, in the same magnetic order, the pressure changes by +1.64 and −1.51 GPa, which is a bulk modulus of 78.8 GPa. Each 1% of volume changes a by 0.33% and c by 0.34%.", "The integral of the spin density's size, which is 0.12 μB per atom, changes by −1.15% when squeezed and by +1.20% when stretched, so d ln m/d ln V is 0.59."]}, "run_times": {"this_property": ["r²SCAN relaxation in a fixed cell, 5 runs (12 atoms, 484 k-points, spin-polarised): from 33 s to 69 s (both of those: 2 steps) on 16 vCPUs, summing to 3.8 min."]}}